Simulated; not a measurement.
{"formula": "Mg2PtGaO6", "space_group": "R3", "property": "magnetic moments under pressure", "method": {"name": "r²SCAN, from cells of slightly less and more volume with the shape and atoms relaxed, at 0 K", "program": "dft", "known_error": "In our tests of r²SCAN on three strongly magnetic metals, the net moment's fall with pressure was within 12% of the measured one in two of them, but three times too small in YFe₂, and in 29 crystals whose d ln m/d ln V was 1 or more, another meta-GGA found no magnetic order in half, and typically differed by a factor of two in the rest."}, "notes": ["The values leave out spin–orbit coupling.", "The remaining notes are on the crystal's structure and ground state.", "Without a U, r²SCAN can turn an insulating oxide or halide with moments into a metal.", "r²SCAN can give a metal moments that are too large, or that the real one lacks, and can choose the wrong order."], "caution": "The crystal's structure or ground state is in some doubt; see the notes after the results.", "structure": {"cell": {"a": 5.104, "c": 13.566}, "sites": [["Mg", "3a", 0, 0, 0], ["Mg", "3a", 0, 0, 0.494], ["Pt", "3a", 0, 0, 0.6986], ["Ga", "3a", 0, 0, 0.2082], ["O", "9b", 0.0362, 0.6835, 0.2729], ["O", "9b", 0.0417, 0.3509, 0.7741]], "relaxed_in": "r²SCAN", "starting_structure": "a calculated one from the Alexandria database"}, "values": {"log_moment_slope_with_log_volume": 1.71, "hydrostatic_bulk_modulus_GPa": 191}, "ground_state": {"method": "r²SCAN", "program": "dft", "energy_above_hull_meV_per_atom": 97, "magnetic_order": "ferromagnetic"}, "notes_on_the_results": {"notes": ["With 2% less and more volume (steps of 0.02 in ln V), and the shape and atoms relaxed, in the same magnetic order, the pressure changes by +3.99 and −3.65 GPa, which is a bulk modulus of 191 GPa. Each 1% of volume changes a by 0.31% and c by 0.39%.", "The integral of the spin density's size, which is 0.10 μB per atom, changes by −3.58% when squeezed and by +3.25% when stretched, so d ln m/d ln V is 1.71. The net moment changes by −0.031 and +0.028 μB per formula unit.", "The remaining notes are on the crystal's structure and ground state.", "The moments vanish in a run with spin–orbit coupling, so the magnetic order that is given may exist only without it."]}, "run_times": {"this_property": ["r²SCAN relaxation in a fixed cell, 5 runs (10 atoms, 10×10×10 k-mesh, spin-polarised): from 43 s (2 steps) to 1.8 min (5 steps) on 16 vCPUs (Intel Xeon), summing to 5.6 min."]}}